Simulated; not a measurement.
{"formula": "Sr4Te3S", "space_group": "P2/c", "property": "surface energy and band edges", "of": {"face": "(0 1 0)", "termination": "Sr2TeS, with 2 Sr at 2.26 Å beneath it as cut"}, "method": {"name": "r²SCAN+rVV10 on a slab, with HSE06 for the band edges that are marked so", "program": "dft", "known_error": "In our tests on ten faces, ionisation energies were on average 0.4 eV off in HSE06 and 0.8 in r²SCAN, and up to 1.1 and 1.7 too low (MgO), and seven faces' affinities 0.3 and 0.4 eV off on average, and up to 0.9 and 1.2; the surface energy is untested."}, "notes": ["The band edges are the crystal's own, and leave out the face's states in the gap.", "The cut breaks 6.7 Sr–S (3.12 Å) and 6.7 Sr–Te (3.24 Å) bonds per nm², for the two new faces together.", "The slab is bare and stoichiometric. A learned potential (PET-OMat) chose its cut and starting positions, from which r²SCAN+rVV10 relaxed it, with its middle held. A reconstruction may have been missed.", "The remaining notes are on the crystal's structure and ground state.", "The gap in r²SCAN+rVV10 is typically 20 to 30% too narrow, by our tests.", "With spin–orbit coupling a gap in r²SCAN+rVV10 is usually too narrow, so it needn't be nearer the real one than the gap without."], "structure": {"cell": {"a": 7.985, "b": 9.22, "c": 7.958, "beta": 109.52}, "sites": [["Sr", "4g", 0.2563, 0.1359, 0.0113], ["Sr", "4g", 0.2687, 0.3846, 0.4962], ["Te", "2e", 0, 0.1262, 0.25], ["Te", "2e", 0, 0.6234, 0.25], ["Te", "2f", 0.5, 0.8734, 0.25], ["S", "2f", 0.5, 0.3792, 0.25]], "relaxed_in": "r²SCAN+rVV10", "starting_structure": "a calculated one from the Alexandria database", "slab": {"atoms": 48, "thickness_A": 27.7, "surface_cell": {"a": 7.96, "b": 7.98, "gamma": 109.5}}}, "values": {"surface_energy_J_per_m2": 0.81, "ionisation_energy_eV": 4.4, "electron_affinity_eV": 2.34, "ionisation_energy_hse06_eV": 4.61, "electron_affinity_hse06_eV": 2.15, "gap_at_face_eV": 1.94, "filled_surface_states_above_valence_top_eV": 0.13, "tensile_surface_stress_averaged_over_directions_N_per_m": 0.5, "outer_atoms_move_out_from_slab_middle_A": {"Te": 0.27, "S": -0.31, "Sr": -0.2}}, "ground_state": {"method": "r²SCAN+rVV10", "program": "dft", "energy_above_hull_meV_per_atom": 38, "magnetic_order": "none"}, "notes_on_the_results": {"notes": ["The values leave out spin–orbit coupling, which takes the crystal's gap from 2.07 to 1.84 eV, and can move both band edges.", "Another cut of this face gives 0.74 J/m²."]}, "run_times": {"this_property": ["The learned potential PET-OMat, first guess at the structure, which DFT may not use (16 atoms): 8 s on 4 vCPUs (Intel Xeon).", "The learned potential PET-OMat, screening and relaxations of candidate slabs, 3 runs (at most 128 atoms): from 49 s (1 face) to 4.5 min (16 faces) on 16 vCPUs (AMD EPYC), summing to 6.2 min.", "r²SCAN+rVV10 relaxation in a fixed cell, 8 runs (cell with vacuum): from 31 s (32 atoms, 9 k-points, 5 steps) to 1.8 min (96 atoms, 4 k-points, 5 steps) on 16 vCPUs (Intel Xeon), summing to 7.9 min.", "r²SCAN+rVV10 single point, 10 runs (cell with vacuum): from 18 s (32 atoms, 4 k-points) to 3.2 min (96 atoms, 4 k-points) on 16 vCPUs (Intel Xeon), summing to 9.9 min.", "r²SCAN+rVV10 single point, 5 runs: from 23 s (16 atoms, 3×3×3 k-mesh) to 1.7 min (32 atoms, 4 k-points, cell with vacuum) on 4 vCPUs (Intel Xeon), summing to 4.8 min.", "r²SCAN+rVV10 single point with band energies, 4 runs (cell with vacuum): from 83 s (48 atoms, 9 k-points, bands at 20 k-points) to 6.8 min (96 atoms, 4 k-points, bands at 14 k-points) on 16 vCPUs (Intel Xeon), summing to 12 min.", "r²SCAN+rVV10 single point with band energies (16 atoms, 20 k-points, bands at 1 k-point): 24 s on 4 vCPUs (Intel Xeon).", "HSE06 single point with band energies (16 atoms, 20 k-points, bands at 2 k-points): 62 s on 32 vCPUs (Intel Xeon).", "HSE06 single point, 4 runs (cell with vacuum): from 80 s (32 atoms, 4 k-points) to 1.7 min (64 atoms, 1 k-point) on 16 vCPUs (Intel Xeon), summing to 6.0 min.", "Together these used 12 vCPU-hours.", "These runs were for 4 cuts of its faces together."]}}